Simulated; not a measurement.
{"formula": "ZnHf4N3", "space_group": "P6_3/mmc", "property": "electric field gradients and quadrupole couplings", "method": {"name": "r²SCAN", "program": "dft", "known_error": "In our tests on 74 crystals, 83 quadrupole couplings of various elements lay typically 10% from the measured ones, and within 25% four times in five, though small ones can be far off."}, "notes": ["The gradients are for atoms at rest. Vzz is the tensor's principal value of largest size. A coupling is the size of eQVzz/h, for the isotope's tabulated quadrupole moment Q (Stone, IAEA, INDC(NDS)-0833, 2021). A site's number counts its element's sites in the structure's order.", "Spin–orbit coupling is left out, which can move the gradients at and beside Hf. In our tests it moved some heavy elements' by next to nothing, and Bi's in Bi₂Se₃ by over half."], "caution": "Some of these results are doubtful; see the notes after them.", "structure": {"cell": {"a": 3.207, "c": 24.288}, "sites": [["Zn", "2c", "1/3", "2/3", 0.25], ["Hf", "4e", 0, 0, 0.1591], ["Hf", "4f", "1/3", "2/3", 0.0555], ["N", "2a", 0, 0, 0], ["N", "4f", "1/3", "2/3", 0.6069]], "relaxed_in": "r²SCAN", "starting_structure": "a calculated one from the Open Quantum Materials Database"}, "values": {"sites": {"Zn": {"Vzz_1e21_V_per_m2": -10.3, "asymmetry": 0.0, "isotope": "67Zn", "quadrupole_coupling_size_MHz": 30.3, "highest_NQR_line_MHz": 9.1}, "Hf1": {"Vzz_1e21_V_per_m2": 8.18, "asymmetry": 0.0, "isotope": "177Hf", "quadrupole_coupling_size_MHz": 666, "highest_NQR_line_MHz": 143}, "Hf2": {"Vzz_1e21_V_per_m2": 0.44, "asymmetry": 0.0, "isotope": "177Hf", "quadrupole_coupling_size_MHz": 35.9, "highest_NQR_line_MHz": 7.7}, "N1": {"Vzz_1e21_V_per_m2": -0.42, "asymmetry": 0.0, "Vzz_axis": "along c", "isotope": "14N", "quadrupole_coupling_size_MHz": 0.209, "highest_NQR_line_MHz": 0.157}, "N2": {"Vzz_1e21_V_per_m2": -0.08, "asymmetry": 0.0, "Vzz_axis": "along c", "isotope": "14N", "quadrupole_coupling_size_MHz": 0.041, "highest_NQR_line_MHz": 0.031}}}, "ground_state": {"method": "r²SCAN", "program": "dft", "energy_above_hull_meV_per_atom": 62, "magnetic_order": "none"}, "notes_on_the_results": {"notes": ["At N1, a coarser mesh of k-points changes the gradient by 7%.", "At N2, a coarser mesh of k-points changes the gradient by 27%.", "By Löwdin's projections, N1's p orbital along the axis of Vzz holds 1.44 electrons, and the two across it 1.42 each on average; N2's p orbital along the axis of Vzz holds 1.41 electrons, and the two across it 1.41 each on average. These counts move charge from anions to cations, so they compare only between sites with like neighbours, and to about 0.03 electron. In our tests an imbalance of under 0.2 electron followed the gradient poorly.", "At Zn, Hf1 and Hf2, a coarser mesh of k-points may change the gradient by up to a quarter, or by 0.04 × 10²¹ V/m² where it is small."]}, "run_times": {"this_property": ["r²SCAN single point with electric field gradients (16 atoms, 1,200 k-points): 21 s on 16 vCPUs (AMD EPYC).", "r²SCAN single point with electric field gradients (16 atoms, 450 k-points): 48 s on 4 vCPUs (AMD EPYC).", "r²SCAN single point (16 atoms, 450 k-points): 61 s on 4 vCPUs (AMD EPYC).", "Together these used 13 vCPU-minutes."]}}